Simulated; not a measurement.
{"material": "amorphous SiO₂/largely crystalline HfO₂ with an oxide layer of 50% Al and 50% Ce, at 10.9×10¹⁴ cations/cm²", "family": "thinner and thicker dipole layers between amorphous silica and largely crystalline hafnia", "design": {"dopant": "Al", "codopant": "Ce", "share": 50, "cations": 12}, "added_cations_1e14_per_cm2": {"Al": 5.44, "Ce": 5.44}, "method": "Learned potentials made this structure. NEP89 quenched the two films, and PET-MAD relaxed them, and then, with every mass set to 25 u, melted the middle of the stack at 5000 K, held it at 3200 K for 4.5 ps, cooled it to 1400 K in 9 ps and then to 100 K, and relaxed it. r²SCAN at 500 eV (PAW, Γ point, dipole correction) then relaxed it for up to 12 steps, towards 0.12 eV/Å. Atoms tagged 0 stayed where the potentials put them, and those tagged 2 moved as one body. The undoped stacks' and crystalline oxides' values were calculated beforehand in the DFT code, with the same PAW files. A threshold shift is the vacuum step of a blank, which is the same stack with a layer of HfO₂, less this stack's. The blank's layer has as many cations as this one. What HSE06 adds to the blank is taken from a blank with eight. No cell was tested for whether bonds still join the silica to the hafnia.", "check_against_measurements": "At this dose the method failed its check. With La, Al and Y, mean shifts from the blank were 0.37 V off, where predicting no shift gives 0.29, though the three came out in the measured order. From the stack with no layer, which wasn't the check's zero, they were 0.20 V off. The measured values were interpolated or scaled from other doses, and the other elements and quantities are unchecked at this one. Measured with Al alone, in other stacks: +40 mV for each 10¹⁴/cm² (Suarez-Segovia et al., IEEE Electron Device Letters), and +0.12 V for 0.56 nm of its oxide (Zheng et al., IEEE Transactions on Electron Devices, 2022). No measured shift was compared for Ce.", "limits": "There is no silicon channel, gate metal or fixed charge, and the layer was put at the interface by hand. The potentials have no explicit long-range electrostatics. PET-MAD's energies favour large dipoles more than r²SCAN's do, so it probably exaggerates differences between layers. The slab's free faces can set its gap. The melt's height is fixed by an assumed volume for each oxide, which the added thickness mostly repeats.", "note": "This is one small glass. Its step scatters from glass to glass by 0.6 to 1.2 V, depending on the layer, so only the mean of many is a prediction. A state's shares are as the DFT code divides it among the atoms, and another division would give other shares.", "zero_of_the_shifts": "The blank only adds HfO₂ to HfO₂, which should shift nothing, yet its vacuum step lies 0.41 ± 0.05 V from that of the stack with no layer, for an unknown cause. So the zero of these shifts is unsure by about that much, and those from the blank were mostly more negative than the measured ones.", "threshold_shift_of_all_cells_V": {"mean": -0.475, "standard_error": 0.065, "cells": 122, "mean_from_the_stack_with_no_layer": -0.058}, "r2SCAN": {"vacuum_step_hafnia_less_silica_eV": -1.871, "slab_gap_eV": 1.719, "highest_filled_state_shares": {"O": 0.91, "Si": 0.0, "Hf": 0.01, "Al": 0.01, "Ce": 0.06}, "lowest_empty_state_shares": {"O": 0.03, "Si": 0.0, "Hf": 0.0, "Al": 0.0, "Ce": 0.97}, "threshold_shift_V": -0.067, "largest_force_left_eV_per_angstrom": 0.709, "dopants": {"Al": {"effective_coordination_number": 4.09, "oxygen_bond_angstrom": 1.788, "share_of_its_oxygens_on_Si": 0.3, "share_of_its_oxygens_on_Hf": 0.39}, "Ce": {"effective_coordination_number": 5.3, "oxygen_bond_angstrom": 2.231, "share_of_its_oxygens_on_Si": 0.29, "share_of_its_oxygens_on_Hf": 0.38}}, "Si_O_Si_bridges": 42, "oxygens_on_one_Si": 12, "O_O_bonds": 0}, "structure_from_the_learned_potentials": {"cell_angstrom": [10.5, 10.5, 30.0], "elements": "O O Si O O O O Si O O O Si O O O Si O Si Si O O O O O O O Si O Si Si O O O Si O O Si O Si O Si O O O O Si O O Si O Si O O O O Si O O Si O O Si Si O O Si Si O Si Si O O O Hf O Hf O Hf Hf Hf Hf Hf O O O O O Hf O O O O O O O Hf O Hf O Hf O Hf O O Hf O Hf O Hf O O O Hf O O O O Hf O O O O O Hf O Hf Hf O O O Hf O Hf O O O O Hf O Hf O O O O O O O O O Al Ce Ce O Al O O O Ce O O Ce O Ce Al O O Al O O O O Al O Al O Ce O", "tags": "011101100111100111110100110110010101000001100110000011000111101100001101111222121222221211121211222122211122121111222122121211211211111122222121111111111111111111111111111111111", "positions_angstrom": [[8.967, 6.445, 8.161], [5.934, 9.889, 13.599], [1.682, 2.722, 11.718], [4.982, 6.776, 9.699], [9.405, 0.626, 8.047], [0.203, 8.736, 14.422], [9.362, 5.238, 10.381], [9.169, 3.607, 6.292], [5.308, 5.463, 5.334], [6.497, 4.718, 13.077], [5.62, 9.17, 10.326], [6.023, 7.63, 10.581], [9.63, 7.482, 12.293], [7.286, 8.563, 7.925], [1.901, 3.538, 7.574], [9.379, 1.508, 12.161], [7.224, 0.462, 9.416], [2.041, 4.337, 8.981], [8.805, 0.109, 9.424], [2.789, 9.701, 9.776], [4.008, 9.13, 7.414], [3.626, 4.716, 9.129], [6.119, 5.39, 7.766], [0.86, 5.498, 8.835], [2.384, 1.317, 11.383], [3.66, 9.876, 12.35], [3.455, 10.267, 8.41], [9.118, 5.106, 12.951], [2.451, 10.196, 11.302], [6.698, 5.622, 6.214], [3.082, 10.198, 5.252], [9.423, 0.922, 10.648], [2.336, 0.606, 7.586], [4.9, 0.343, 12.807], [7.866, 4.524, 5.867], [0.198, 2.429, 12.308], [9.377, 0.523, 6.42], [7.292, 7.122, 5.859], [1.704, 3.716, 5.972], [3.676, 7.601, 5.118], [1.979, 0.696, 5.991], [9.379, 0.174, 13.111], [5.934, 7.17, 12.114], [3.804, 6.419, 7.298], [4.608, 0.813, 8.932], [7.943, 3.96, 13.228], [5.552, 0.992, 11.444], [8.884, 2.026, 5.968], [8.414, 7.812, 8.836], [9.402, 3.874, 7.878], [4.685, 5.792, 8.489], [0.396, 0.261, 5.843], [1.633, 3.464, 10.268], [2.409, 3.604, 12.882], [2.661, 4.949, 5.409], [9.754, 5.168, 8.782], [0.123, 4.007, 5.61], [1.033, 5.769, 11.858], [7.464, 3.757, 16.168], [0.765, 9.046, 17.294], [7.535, 7.317, 10.115], [7.172, 8.71, 6.291], [9.946, 5.942, 11.746], [4.47, 1.55, 13.816], [8.358, 9.813, 5.922], [4.127, 9.036, 5.797], [3.829, 6.07, 5.716], [2.122, 2.226, 5.415], [5.522, 6.09, 13.249], [5.743, 0.258, 10.015], [5.762, 9.239, 5.625], [9.3, 9.029, 9.444], [1.315, 5.968, 14.544], [7.328, 2.793, 19.414], [4.235, 2.403, 17.201], [3.797, 9.212, 23.347], [0.296, 5.331, 24.827], [2.044, 1.376, 24.45], [3.825, 8.033, 19.538], [7.293, 3.968, 23.357], [5.519, 5.41, 20.77], [2.046, 6.628, 24.455], [9.035, 5.379, 22.875], [7.297, 7.776, 24.882], [9.033, 0.128, 22.864], [0.295, 7.774, 24.877], [3.731, 1.515, 20.449], [0.295, 3.965, 23.352], [7.309, 9.459, 21.134], [8.921, 4.331, 19.299], [5.908, 4.038, 15.806], [5.548, 8.098, 23.066], [9.128, 1.707, 19.254], [2.044, 5.378, 22.871], [0.2, 4.25, 21.258], [0.223, 8.218, 19.289], [7.293, 2.523, 24.879], [7.295, 9.214, 23.347], [9.042, 2.852, 23.063], [8.979, 5.68, 20.833], [9.044, 8.098, 23.063], [0.294, 9.213, 23.348], [7.29, 0.081, 24.821], [0.451, 1.472, 20.948], [7.223, 8.139, 19.332], [0.319, 9.443, 20.987], [9.041, 1.378, 24.449], [5.543, 2.852, 23.065], [2.124, 0.342, 20.705], [5.546, 5.38, 22.873], [1.921, 4.211, 19.422], [9.099, 6.83, 18.941], [0.207, 3.004, 19.602], [7.282, 1.458, 20.982], [3.796, 0.078, 24.82], [2.047, 2.849, 23.06], [0.295, 2.522, 24.872], [9.04, 0.288, 20.696], [5.542, 0.129, 22.861], [3.796, 7.773, 24.877], [5.838, 1.348, 18.943], [2.045, 8.099, 23.063], [7.282, 4.206, 21.234], [5.547, 6.627, 24.46], [6.688, 7.842, 17.329], [3.712, 3.16, 19.044], [5.543, 1.374, 24.45], [3.753, 5.03, 18.089], [3.832, 4.205, 21.159], [0.287, 0.081, 24.82], [5.562, 0.287, 20.699], [3.775, 9.488, 21.238], [1.977, 5.655, 20.801], [5.485, 9.292, 19.324], [2.096, 3.446, 15.938], [1.676, 1.932, 18.505], [7.292, 5.332, 24.837], [9.044, 6.629, 24.459], [3.792, 2.521, 24.879], [3.795, 3.965, 23.354], [2.042, 0.126, 22.867], [0.197, 1.252, 16.039], [3.795, 5.331, 24.829], [3.746, 6.723, 21.037], [0.048, 3.866, 17.547], [5.671, 4.016, 19.245], [7.618, 2.728, 17.355], [6.596, 0.247, 16.446], [1.114, 9.478, 11.734], [2.565, 9.323, 17.316], [9.544, 10.136, 15.942], [6.0, 9.012, 15.518], [3.979, 5.667, 13.064], [10.289, 9.141, 12.732], [10.415, 6.373, 16.793], [7.968, 5.243, 16.698], [7.284, 6.772, 20.868], [9.821, 6.826, 14.776], [8.938, 9.405, 19.113], [8.151, 2.591, 12.37], [2.056, 5.652, 16.88], [2.376, 9.568, 19.124], [5.437, 5.993, 16.987], [2.226, 5.391, 13.079], [5.48, 6.752, 19.195], [3.943, 10.261, 16.739], [9.364, 5.295, 17.794], [8.226, 3.474, 14.762], [0.201, 6.791, 20.933], [5.845, 6.806, 14.695], [3.741, 5.422, 15.64], [5.184, 0.915, 17.326], [8.331, 8.551, 15.369], [1.016, 2.502, 16.916], [1.91, 6.974, 19.165], [3.957, 3.258, 14.932], [3.525, 7.759, 17.363]]}, "structure_after_r2SCAN": {"cell_angstrom": [10.5, 10.5, 30.0], "elements": "O O Si O O O O Si O O O Si O O O Si O Si Si O O O O O O O Si O Si Si O O O Si O O Si O Si O Si O O O O Si O O Si O Si O O O O Si O O Si O O Si Si O O Si Si O Si Si O O O Hf O Hf O Hf Hf Hf Hf Hf O O O O O Hf O O O O O O O Hf O Hf O Hf O Hf O O Hf O Hf O Hf O O O Hf O O O O Hf O O O O O Hf O Hf Hf O O O Hf O Hf O O O O Hf O Hf O O O O O O O O O Al Ce Ce O Al O O O Ce O O Ce O Ce Al O O Al O O O O Al O Al O Ce O", "tags": "011101100111100111110100110110010101000001100110000011000111101100001101111222121222221211121211222122211122121111222122121211211211111122222121111111111111111111111111111111111", "positions_angstrom": [[8.967, 6.445, 8.161], [5.986, 9.483, 13.373], [1.644, 2.598, 11.671], [4.975, 6.778, 9.692], [9.405, 0.626, 8.047], [-0.06, 8.679, 14.374], [9.316, 5.16, 10.365], [9.169, 3.607, 6.292], [5.308, 5.463, 5.334], [6.322, 4.453, 12.826], [5.64, 9.13, 10.334], [6.039, 7.585, 10.576], [9.565, 7.365, 12.266], [7.286, 8.563, 7.925], [1.901, 3.538, 7.574], [9.362, 1.455, 12.008], [7.248, 0.462, 9.503], [2.037, 4.32, 8.985], [8.831, 0.114, 9.417], [2.75, 9.647, 9.727], [4.008, 9.13, 7.414], [3.617, 4.716, 9.131], [6.119, 5.39, 7.766], [0.86, 5.498, 8.835], [2.342, 1.169, 11.421], [3.616, 9.593, 12.24], [3.455, 10.267, 8.41], [8.926, 5.015, 12.96], [2.383, 10.042, 11.265], [6.698, 5.622, 6.214], [3.082, 10.198, 5.252], [9.592, 1.037, 10.466], [2.336, 0.606, 7.586], [4.901, -0.026, 12.709], [7.866, 4.524, 5.867], [0.182, 2.352, 12.339], [9.377, 0.523, 6.42], [7.292, 7.122, 5.859], [1.704, 3.716, 5.972], [3.676, 7.601, 5.118], [1.979, 0.696, 5.991], [9.18, 0.055, 12.781], [5.988, 7.014, 12.085], [3.804, 6.419, 7.298], [4.608, 0.813, 8.932], [7.801, 3.792, 13.075], [5.464, 0.882, 11.473], [8.884, 2.026, 5.968], [8.414, 7.812, 8.836], [9.402, 3.874, 7.878], [4.685, 5.792, 8.489], [0.396, 0.261, 5.843], [1.646, 3.378, 10.244], [2.433, 3.432, 12.848], [2.661, 4.949, 5.409], [9.754, 5.168, 8.782], [0.123, 4.007, 5.61], [0.898, 5.528, 11.965], [7.137, 3.158, 15.969], [0.369, 8.356, 17.15], [7.546, 7.293, 10.106], [7.172, 8.71, 6.291], [9.84, 5.804, 11.773], [4.439, 0.947, 13.923], [8.358, 9.813, 5.922], [4.127, 9.036, 5.797], [3.829, 6.07, 5.716], [2.122, 2.226, 5.415], [5.383, 5.821, 13.005], [5.742, 0.225, 10.012], [5.762, 9.239, 5.625], [9.292, 9.027, 9.465], [1.245, 5.848, 14.563], [6.968, 2.027, 19.139], [3.865, 1.656, 16.967], [3.43, 8.355, 23.102], [-0.071, 4.474, 24.581], [1.678, 0.519, 24.205], [3.46, 7.257, 19.316], [6.926, 3.111, 23.112], [5.154, 4.614, 20.534], [1.679, 5.771, 24.21], [8.669, 4.521, 22.63], [6.931, 6.919, 24.636], [8.666, -0.73, 22.618], [-0.072, 6.917, 24.632], [3.34, 0.712, 20.207], [-0.072, 3.108, 23.107], [6.994, 8.64, 20.871], [8.566, 3.536, 19.07], [5.583, 3.39, 15.599], [5.181, 7.241, 22.821], [8.775, 0.853, 18.888], [1.677, 4.52, 22.626], [-0.171, 3.409, 21.017], [-0.17, 7.369, 19.04], [6.926, 1.666, 24.634], [6.928, 8.357, 23.102], [8.675, 1.995, 22.818], [8.591, 4.851, 20.622], [8.678, 7.241, 22.818], [-0.073, 8.356, 23.103], [6.923, -0.776, 24.576], [0.073, 0.652, 20.648], [6.82, 7.335, 19.137], [-0.058, 8.608, 20.706], [8.674, 0.52, 24.204], [5.177, 1.994, 22.82], [1.764, -0.481, 20.493], [5.18, 4.523, 22.628], [1.573, 3.425, 19.209], [8.665, 6.08, 18.788], [-0.152, 2.224, 19.32], [6.957, 0.656, 20.697], [3.43, -0.779, 24.575], [1.68, 1.991, 22.815], [-0.071, 1.664, 24.627], [8.685, -0.502, 20.439], [5.176, -0.729, 22.616], [3.429, 6.916, 24.632], [5.441, 0.615, 18.722], [1.679, 7.241, 22.818], [6.921, 3.37, 20.985], [5.18, 5.77, 24.214], [6.3, 7.195, 17.121], [3.358, 2.415, 18.799], [5.176, 0.517, 24.205], [3.406, 4.26, 17.775], [3.479, 3.387, 20.923], [-0.08, -0.776, 24.574], [5.178, -0.475, 20.46], [3.402, 8.666, 21.01], [1.609, 4.855, 20.582], [5.111, 8.541, 19.122], [1.669, 2.854, 15.666], [1.26, 1.225, 18.139], [6.925, 4.474, 24.592], [8.677, 5.771, 24.214], [3.425, 1.663, 24.634], [3.428, 3.108, 23.108], [1.675, -0.732, 22.622], [-0.441, 0.74, 15.882], [3.428, 4.473, 24.584], [3.386, 5.908, 20.793], [-0.306, 3.262, 17.331], [5.306, 3.233, 19.013], [7.328, 2.002, 17.051], [6.362, -0.409, 16.406], [1.047, 9.339, 11.722], [2.215, 8.6, 17.083], [8.864, 9.814, 16.632], [5.812, 8.461, 15.217], [3.822, 5.698, 12.718], [10.145, 9.08, 12.659], [10.064, 5.772, 16.703], [7.482, 4.587, 16.713], [6.889, 5.948, 20.681], [9.776, 6.844, 14.736], [8.57, 8.679, 18.774], [8.12, 2.531, 12.117], [1.688, 4.988, 16.657], [2.097, 8.85, 18.871], [5.089, 5.383, 16.689], [2.184, 5.224, 13.112], [5.124, 5.996, 18.969], [3.639, 9.491, 16.503], [8.997, 4.625, 17.592], [7.974, 3.163, 14.578], [-0.178, 5.953, 20.7], [5.636, 6.308, 14.566], [3.426, 4.784, 15.262], [4.816, 0.183, 17.099], [8.087, 8.25, 15.464], [0.597, 1.907, 16.615], [1.547, 6.221, 18.969], [3.631, 2.644, 14.801], [3.115, 7.006, 17.146]]}, "run_times": ["melt and quench of 2 cells with the learned potential PET-MAD, 64 runs (177 atoms): 2,208 to 4,843 s each on 4 vCPUs (AMD EPYC, Intel Xeon).", "r²SCAN relaxation, 127 runs (177 atoms): 506 to 12,526 s each on 16 vCPUs (AMD EPYC, Intel Xeon).", "HSE06 single point, 4 runs (177 atoms): 598 to 713 s each on 16 vCPUs (AMD EPYC).", "r²SCAN relaxation, with no result as it passed its time limit: 21,604 s on 16 vCPUs (AMD EPYC)."]}